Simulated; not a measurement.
{"formula": "Ge5Te6", "space_group": "R-3m", "property": "Bader charges", "method": {"name": "r²SCAN+rVV10, with Bader's analysis of the density", "program": "our DFT code", "known_error": "In our tests on over 100 crystals, our DFT code's and VASP's mean charges of an element differed by 0.01 e in the median, and by about 0.3 e at most, in perchlorates, where our DFT code's match a calculation with all the electrons."}, "notes": ["Sites are numbered by element in the order of the structure's list, and are given only where an element's atoms differ by 0.05 e or more.", "A Bader charge is not an oxidation state: in a salt it's usually smaller, and in an alloy it also counts how the atoms share the space.", "Our own script averages the atoms' charges, and gives any maximum of the density on a bond between two like atoms of a non-metal or metalloid to those atoms.", "Electrons between the atoms, as in an electride, count as an atom's unless the density has a maximum there.", "The values leave out spin–orbit coupling."], "values": {"mean_charges_e": {"Ge": 0.39, "Te": -0.32}, "charges_of_unlike_sites_e": {"Te1": -0.34, "Te2": -0.29, "Te3": -0.35}, "mean_basin_volumes_Å3": {"Ge": 19.6, "Te": 33.2}}, "structure": {"cell": {"a": 4.071, "c": 62.093}, "sites": [["Ge", "3a", 0, 0, 0], ["Ge", "6c", 0, 0, 0.2754], ["Ge", "6c", 0, 0, 0.451], ["Te", "6c", 0, 0, 0.0833], ["Te", "6c", 0, 0, 0.1918], ["Te", "6c", 0, 0, 0.3609]], "relaxed_in": "r²SCAN+rVV10", "starting_structure": "a calculated one, made by putting other elements into a structure from the Materials Project or the Crystallography Open Database and relaxing it with the learned potential PET-OMat"}, "ground_state": {"method": "r²SCAN+rVV10", "program": "our DFT code", "energy_above_hull_meV_per_atom": 24, "magnetic_order": "none"}, "run_times": {"this_property": ["Our DFT code, r²SCAN+rVV10 single point with Bader charges (11 atoms, 361 k-points): 13 s on 16 vCPUs (AMD EPYC)."]}}